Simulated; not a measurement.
{"formula": "BaCu2GeSe4", "space_group": "I222", "property": "band gap", "method": {"name": "HSE06, without phonons or spin–orbit coupling, but for the values that name the coupling", "program": "our DFT code", "known_error": "In our tests on 80 compounds of Cu or Ag, HSE06 missed the measured gap by 0.35 eV on average, and was usually too narrow."}, "notes": ["The change that spin–orbit coupling makes to the gap is from HSE06 made self-consistent with it.", "Coordinates of k are in the reciprocal axes of the conventional cell."], "caution": "The crystal's structure or ground state is in some doubt; see the notes after the results.", "structure": {"cell": {"a": 6.514, "b": 7.543, "c": 8.254}, "sites": [["Ba", "2a", 0, 0, 0], ["Cu", "4j", 0, 0.5, 0.1586], ["Ge", "2c", 0, 0, 0.5], ["Se", "8k", 0.2133, 0.1788, 0.6665]], "relaxed_in": "r²SCAN+rVV10", "starting_structure": "a calculated one from the Alexandria database"}, "values": {"band_gap_eV": 0.98, "gap_type": "direct", "valence_top_at": "zone-boundary point k = (0, 0, 1)", "conduction_bottom_at": "zone-boundary point k = (0, 0, 1)", "least_direct_gap_eV": 0.98, "band_gap_with_spin_orbit_eV": 0.99, "least_direct_gap_with_spin_orbit_eV": 0.99}, "measured": ["Measured on BaCu2GeSe4 (P31): band gap 1.91 eV (powder, optical).", "Measured on BaCu2GeSe4 (P3121): band gap 1.88 eV (powder)."], "ground_state": {"method": "r²SCAN+rVV10", "program": "our DFT code", "energy_above_hull_meV_per_atom": 51, "band_gap_eV": 0.27, "magnetic_order": "none"}, "repeats": [{"of": "relaxation and ground state", "report": ["VASP relaxed BaCu₂GeSe₄ again in r²SCAN+rVV10, from our DFT code's structure but with its own starting spins, with VASP's own PAW files and energies of the elements. Our DFT code's values are in brackets.", "It has space group I222, with a = 6.519 Å (6.514 Å), b = 7.552 Å (7.543 Å), c = 8.271 Å (8.254 Å), and no atom shifted by more than 0.004 Å within the cell.", "Formation energy: −0.800 eV per atom (−0.801).", "Volume: 25.45 Å³ per atom (25.35).", "Gap in HSE06: 0.99 eV (0.98).", "Gap in r²SCAN+rVV10: 0.29 eV (0.27).", "For the gap, VASP ran HSE06 on a coarse k-mesh. Its gap is corrected by the change in our DFT code's from that mesh to the ground state's, which is −0.01 eV."], "run_times": {"this_calculation": ["The learned potential PET-OMat, finite-difference Hessian to precondition DFT's relaxation (8 atoms): 11 s on 4 vCPUs (AMD EPYC).", "Our DFT code, HSE06 single point with band energies (8 atoms, 16 k-points, bands at 1 k-point): 11 s on 16 vCPUs (AMD EPYC)."]}}, {"of": "HSE06 with spin–orbit coupling", "report": ["VASP repeated HSE06 on the ground state's structure, at the same band edges and without spin–orbit coupling, and found a gap of 0.98 eV. It ran on a coarse k-mesh. Its gap is corrected by the change in our DFT code's from that mesh to a finer one, which is −0.01 eV and is included in that figure. In VASP's own runs at those band edges, the coupling moves the gap by under 0.01 eV, to 0.99 eV."], "run_times": {"this_calculation": ["Our DFT code, HSE06 single point with band energies (8 atoms, 16 k-points, bands at 1 k-point): 11 s on 16 vCPUs (AMD EPYC)."]}}], "notes_on_the_results": {"notes": ["The remaining notes are on the crystal's structure and ground state.", "Another structure of this formula, one from the Materials Project in space group P3_121, lies 40 meV per atom below the crystal."]}, "run_times": {"this_property": ["Our DFT code, HSE06 single point, 4 runs (8 atoms): from 17 s (4×4×4 k-mesh) to 27 s (96 k-points) on 16 vCPUs (AMD EPYC), summing to 88 s.", "Our DFT code, HSE06 single point with band energies, 2 runs (8 atoms): 29 s (4×4×4 k-mesh, bands at 4 k-points) and 34 s (96 k-points, bands at 5 k-points) on 16 vCPUs (AMD EPYC).", "Our DFT code, r²SCAN+SOC single point with band energies (8 atoms, 4×4×4 k-mesh, with a search for the band edges over many further k-points): 19 s on 16 vCPUs (AMD EPYC).", "Our DFT code, HSE06+SOC single point (8 atoms, 4×4×4 k-mesh): 2.6 min on 16 vCPUs (AMD EPYC).", "Our DFT code, HSE06+SOC single point with band energies (8 atoms, 4×4×4 k-mesh, bands at 4 k-points): 3.2 min on 32 vCPUs (Intel Xeon).", "Our DFT code, r²SCAN single point, 2 runs (8 atoms): 8 s (45 k-points) and 18 s (6×6×6 k-mesh) on 4 vCPUs.", "Our DFT code, r²SCAN single point with band energies, 2 runs (8 atoms, 5×5×5 k-mesh): 13 s (bands at 4 k-points) and 39 s (bands at 102 k-points) on 4 vCPUs (Intel Xeon).", "Together these used 3.2 vCPU-hours."]}}